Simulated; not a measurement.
{"material": "NbSi₂ on AlSb(110)", "family": "semiconductors under one contact", "design": {"semiconductor": "AlSb", "face": "(110)", "contact": "NbSi2"}, "name": "NbSi₂ on AlSb(110)", "semiconductor": "AlSb", "semiconductor_face": "(110)", "contact": "NbSi2", "contact_structure": "CrSi₂ type", "contact_space_group": "P6_222", "spin": "none, so any magnetic order is left out", "terminating_element": null, "segregated_element": null, "method": "Periodic cells of alternating semiconductor and contact, each with two interfaces and its own orientation of the contact, which takes the strain. The learned potential PET-MAD chose each cell's endings and arrangement. Our DFT code then relaxed all but the semiconductor's middle in r²SCAN (PAW, 480 eV). A barrier joins r²SCAN's Fermi level to the bulk's HSE06 band edges through the electrostatic potential in that middle, with spin–orbit coupling in the valence edge. It and the interface energy are means of the cell's two interfaces. The interface energy is against the bulk semiconductor and the strained contact, whose strain energy is the learned potential's, at the chemical potentials given, which are in the middle of any range that is left free, and against the pure element for any added atoms. That with no reservoir has each cell at the potentials that favour it least, of those that the two crystals allow. A relaxation has settled once its forces are under 0.12 eV/Å and the next step promises under 0.03 eV, or once they are under 0.35 eV/Å and two steps have gained under 0.03 eV.", "check_against_measurements": {"summary": "The calculated electron barriers were compared with 84 published values, for cleanly laid metals and a few silicides on 16 semiconductors, and their difference between two semiconductors under one contact was 0.42 eV off (root mean square), or 0.38 eV without two partly finished cases. Diamond, SiC, GaN and ZnO were then set aside, as their barriers had been 0.6 to 1.2 eV off in separate checks of changing the contact, and on the other eleven it was 0.30 eV off, against 0.58 eV for predicting none, with barriers that were 0.16 eV too low on average, and nearly 0.4 eV on ZnS, ZnTe and CdTe. The difference between two contacts on one III–V crystal was worse than predicting none, and so was that between two nitrides or other such compounds on Si or Ge. On Ge, counting a later comparison, six of the seven contacts that were calculated under 0.35 eV measure 0.49 to 0.60. The ordered alloys, InAs, GaSb, AlSb, AlP, BP, BAs, BeTe, CdSe, the polar faces of CdS, compound contacts on any of these but Si and Ge, hole barriers, interface energies and the effect of changing the face are unchecked.", "properties": {"electron barrier": {"bar": "missed, with an error in a change of 0.42 eV, against a bar of 0.40 and 1.50 for predicting no change, once two partly finished cases are counted", "least_change_taken_as_resolved": "0.45 eV"}}, "failed": {"a barrier's change between two contacts on one III–V crystal": "an error in a change of 0.22 eV, against a bar of 0.40 and 0.17 for predicting no change", "a barrier's change between two nitrides or other such compounds on Si or Ge": "an error in a change of 0.36 eV, against a bar of 0.40 and 0.26 for predicting no change"}}, "notes": ["with one cell, the barrier is that of the arrangement found, and another search could give a different one", "every interface is clean and at 0 K; the search lets the outer 3 to 4 Å of each crystal mix, which for a reactive metal can take up most or all of the contact, as that may be only 11 Å thick", "the search is short and can miss the lowest arrangement, and the barriers have no image lowering or band bending", "the k-mesh is shifted to leave out the zone's centre, so states at a band's very edge aren't sampled; a negative barrier means that the Fermi level lies in the band, and its size is rough", "VASP supplied the band edges' small steps from the k-mesh to the true extrema, and the spin–orbit shift"], "electron_barrier_eV": 0.92, "hole_barrier_eV": 0.65, "hse06_band_gap_eV": 1.57, "interface_energy_J_per_m2": 1.6, "interface_energy_with_no_reservoir_J_per_m2": 1.66, "values_are": "means over the cells", "cells_without_a_result": 0, "barrier_standard_error_eV": 0.14, "barrier_standard_error_is": "from the 0.14 eV by which such a contact's cells usually scatter", "chemical_potentials_against_the_elements_eV": {"Al": -0.27, "Sb": -0.27, "Nb": -0.8, "Si": -0.4}, "cells": [{"contact_face": "(0001)", "contact_strains_percent": [5.2, 3.1], "area_angstrom2": 108.0, "formula": "Al53Nb40Sb53Si78", "electron_barrier_eV": 0.92, "hole_barrier_eV": 0.65, "interface_energy_J_per_m2": 1.6, "k_mesh": [4, 2, 1], "largest_force_eV_per_angstrom": 0.056, "relaxation_settled": true, "thickest_mixed_layer_angstrom": 0.0, "contact_atoms": 118, "contact_atoms_over_3.6_angstrom_from_the_semiconductors": 84, "structure_from_the_learned_potential": {"lattice_angstrom": [[-8.74, 0.0, 0.0], [-4.37, -12.361, 0.0], [4.686, 3.369, 45.939]], "species": ["Si", "Si", "Si", "Si", "Nb", "Nb", "Si", "Nb", "Nb", "Si", "Nb", "Si", "Si", "Si", "Si", "Nb", "Si", "Si", "Si", "Si", "Nb", "Si", "Nb", "Si", "Nb", "Nb", "Si", "Si", "Si", "Al", "Al", "Al", "Al", "Sb", "Al", "Sb", "Sb", "Sb", "Sb", "Sb", "Al", "Sb", "Sb", "Al", "Al", "Al", "Al", "Sb", "Al", "Sb", "Al", "Al", "Sb", "Sb", "Al", "Al", "Al", "Al", "Sb", "Sb", "Sb", "Sb", "Al", "Al", "Al", "Al", "Sb", "Sb", "Sb", "Sb", "Al", "Al", "Al", "Al", "Sb", "Sb", "Sb", "Sb", "Al", "Al", "Al", "Al", "Sb", "Sb", "Sb", "Sb", "Al", "Al", "Al", "Al", "Sb", "Sb", "Sb", "Sb", "Al", "Al", "Al", "Al", "Sb", "Sb", "Sb", "Sb", "Al", "Al", "Al", "Sb", "Sb", "Al", "Sb", "Sb", "Sb", "Sb", "Sb", "Al", "Al", "Sb", "Al", "Al", "Al", "Al", "Al", "Al", "Sb", "Sb", "Sb", "Sb", "Sb", "Sb", "Sb", "Al", "Al", "Al", "Sb", "Al", "Sb", "Si", "Si", "Nb", "Nb", "Nb", "Nb", "Si", "Si", "Si", "Si", "Si", "Si", "Nb", "Si", "Si", "Si", "Si", "Si", "Nb", "Si", "Nb", "Nb", "Si", "Nb", "Si", "Nb", "Si", "Si", "Si", "Si", "Si", "Si", "Si", "Si", "Nb", "Nb", "Nb", "Nb", "Nb", "Si", "Si", "Si", "Si", "Si", "Si", "Si", "Si", "Si", "Si", "Nb", "Nb", "Nb", "Nb", "Nb", "Si", "Si", "Si", "Si", "Si", "Nb", "Nb", "Nb", "Nb", "Nb", "Si", "Si", "Si", "Si", "Si", "Si", "Si", "Si", "Si", "Si", "Si", "Si", "Si", "Si", "Si", "Nb", "Nb", "Nb", "Nb", "Nb", "Si", "Si", "Si", "Si", "Si"], "cartesian_positions_angstrom": [[-5.005, -3.473, -16.548], [-7.991, -3.638, -16.506], [-12.337, -11.057, -16.502], [-9.443, -10.932, -16.5], [-2.148, -3.571, -16.5], [-6.506, -11.0, -16.46], [-3.571, -6.117, -16.469], [-10.882, -8.515, -16.465], [-6.504, -1.08, -16.469], [-9.452, -5.98, -16.458], [-6.482, -6.04, -16.444], [-3.572, -1.141, -16.419], [-8.001, -8.54, -16.396], [-5.004, -8.436, -16.397], [-0.662, -1.066, -16.377], [-6.446, -3.56, -14.446], [-8.096, -10.886, -14.418], [-4.931, -10.898, -14.411], [-8.072, -5.784, -14.384], [-4.883, -5.753, -14.373], [-10.885, -10.99, -14.336], [-3.685, -3.486, -14.334], [-10.88, -6.072, -14.289], [-4.985, -1.275, -14.283], [-2.157, -1.07, -14.267], [-6.512, -8.599, -14.262], [-7.953, -1.297, -14.256], [-9.413, -8.573, -14.255], [-3.595, -8.606, -14.239], [-9.277, -3.497, -14.216], [-4.911, -7.266, -12.404], [-8.082, -7.267, -12.385], [-8.684, -0.018, -12.219], [-2.223, -3.967, -12.234], [-8.797, -12.336, -12.216], [-6.536, -10.63, -12.053], [-6.488, -4.893, -11.944], [-10.939, -10.81, -11.598], [-8.707, -1.528, -9.934], [-4.418, -1.491, -9.928], [-6.55, -3.123, -9.916], [-8.702, -7.766, -9.826], [-4.372, -7.765, -9.825], [-2.208, -2.959, -9.772], [-6.538, -9.327, -9.633], [-10.91, -9.2, -9.585], [-8.707, -0.065, -7.681], [-2.184, -4.634, -7.683], [-4.395, -0.049, -7.668], [-6.549, -4.586, -7.673], [-8.71, -6.145, -7.658], [-4.393, -6.148, -7.656], [-6.545, -10.933, -7.567], [-10.922, -10.864, -7.55], [-6.555, -3.09, -5.463], [-2.185, -3.09, -5.463], [-6.555, -9.27, -5.463], [-10.925, -9.27, -5.463], [-8.74, -7.725, -5.463], [-4.37, -7.725, -5.463], [-4.37, -1.545, -5.463], [-8.74, -1.545, -5.463], [-4.37, 0.0, -3.278], [0.0, 0.0, -3.278], [-4.37, -6.18, -3.278], [-8.74, -6.18, -3.278], [-6.555, -4.635, -3.278], [-2.185, -4.635, -3.278], [-6.555, -10.816, -3.278], [-10.925, -10.816, -3.278], [-6.555, -9.27, -1.092], [-10.925, -9.27, -1.092], [-2.185, -3.09, -1.092], [-6.555, -3.09, -1.092], [-4.37, -1.545, -1.092], [-8.74, -1.545, -1.092], [-4.37, -7.725, -1.092], [-8.74, -7.725, -1.092], [-4.37, -6.18, 1.092], [-8.74, -6.18, 1.092], [0.0, 0.0, 1.092], [-4.37, 0.0, 1.092], [-6.555, -10.816, 1.092], [-10.925, -10.816, 1.092], [-2.185, -4.635, 1.092], [-6.555, -4.635, 1.092], [-2.185, -3.09, 3.278], [-6.555, -3.09, 3.278], [-10.925, -9.27, 3.278], [-6.555, -9.27, 3.278], [-4.37, -7.725, 3.278], [-8.74, -7.725, 3.278], [-8.74, -1.545, 3.278], [-4.37, -1.545, 3.278], [0.0, 0.0, 5.463], [-4.37, 0.0, 5.463], [-8.74, -6.18, 5.463], [-4.37, -6.18, 5.463], [-2.185, -4.635, 5.463], [-6.555, -4.635, 5.463], [-10.925, -10.816, 5.463], [-6.555, -10.816, 5.463], [-6.552, -3.059, 7.606], [-6.557, -9.251, 7.612], [-2.186, -3.074, 7.626], [-4.365, -1.524, 7.665], [-8.751, -7.729, 7.662], [-10.935, -9.277, 7.655], [-4.369, -7.72, 7.675], [-8.739, -1.528, 7.679], [-6.554, -4.644, 9.746], [-2.2, -4.665, 9.777], [-6.554, -10.801, 9.788], [-8.736, -6.171, 9.835], [-4.369, 0.011, 9.858], [-10.943, -10.837, 9.861], [-4.379, -6.196, 9.88], [-0.03, -0.008, 9.891], [-6.574, -3.076, 11.878], [-2.17, -3.063, 11.877], [-6.525, -9.215, 11.912], [-10.89, -9.19, 11.953], [-4.395, -1.565, 12.041], [-8.698, -7.678, 12.05], [-8.737, -1.529, 12.108], [-4.341, -7.673, 12.147], [-6.477, -4.858, 13.83], [-6.663, -10.839, 13.978], [-2.001, -4.463, 14.184], [-4.48, -0.057, 14.288], [-1.348, -0.935, 14.406], [-8.668, -6.418, 14.479], [-10.62, -10.123, 14.513], [-4.16, -6.288, 14.519], [-7.582, -2.603, 16.063], [-4.702, -7.8, 16.482], [-7.666, -7.77, 16.491], [-1.843, -2.66, 16.536], [-6.119, -0.093, 16.543], [-10.537, -7.66, 16.552], [-6.158, -5.168, 16.565], [-0.268, -0.027, 16.575], [-4.614, -2.646, 16.576], [-12.19, -10.058, 16.594], [-3.33, -0.217, 16.594], [-3.388, -4.987, 16.622], [-8.942, -10.032, 16.636], [-6.201, -10.083, 16.663], [-9.068, -5.144, 16.674], [-3.301, -7.543, 18.652], [-9.067, -7.652, 18.66], [-9.071, -2.705, 18.665], [-7.636, -0.144, 18.681], [-6.175, -7.599, 18.707], [-4.718, -0.247, 18.707], [-1.837, -5.148, 18.705], [-6.196, -2.668, 18.704], [-3.302, -2.596, 18.709], [-1.813, -0.18, 18.719], [-7.639, -5.068, 18.708], [-10.565, -10.072, 18.721], [-4.724, -5.206, 18.738], [-7.637, -10.015, 18.785], [-4.728, -10.146, 18.785], [-2.633, -6.382, 20.856], [-7.002, -3.898, 20.861], [-2.64, -1.43, 20.864], [-11.367, -11.323, 20.859], [-6.99, -8.824, 20.876], [-8.378, -6.376, 20.852], [-4.008, -3.899, 20.862], [-8.377, -1.431, 20.847], [-8.383, -11.326, 20.872], [-3.994, -8.832, 20.866], [-5.369, -6.38, 20.876], [-9.745, -3.884, 20.844], [-5.38, -1.438, 20.855], [-5.384, -11.326, 20.885], [-9.751, -8.831, 20.854], [-7.689, -7.656, 23.022], [-3.305, -5.193, 23.012], [-7.684, -2.72, 23.015], [-3.311, -0.254, 23.021], [-12.047, -10.138, 23.013], [-10.559, -7.607, 23.023], [-6.192, -5.138, 23.018], [-1.821, -2.668, 23.018], [-6.19, -0.197, 23.018], [-6.19, -10.08, 23.024], [-9.071, -5.077, 23.009], [-4.698, -2.61, 23.02], [-0.32, -0.146, 23.022], [-9.072, -10.018, 23.014], [-4.691, -7.553, 23.03], [-6.191, -7.609, 25.167], [-10.561, -5.139, 25.169], [-6.189, -2.672, 25.166], [-1.822, -0.197, 25.164], [-10.56, -10.081, 25.163], [-7.686, -5.092, 25.162], [-3.312, -2.617, 25.173], [-7.675, -0.139, 25.169], [-7.688, -10.032, 25.16], [-3.304, -7.55, 25.179], [-9.071, -7.667, 25.178], [-4.691, -5.192, 25.165], [-9.069, -2.732, 25.167], [-4.693, -0.25, 25.167], [-4.688, -10.135, 25.165], [-2.633, -6.364, 27.341], [-7.01, -3.921, 27.311], [-2.611, -1.445, 27.326], [-11.363, -11.31, 27.322], [-7.014, -8.857, 27.306], [-8.387, -6.37, 27.332], [-4.001, -3.914, 27.339], [-8.366, -1.444, 27.313], [-8.385, -11.312, 27.328], [-3.995, -8.855, 27.328], [-5.372, -6.369, 27.317], [-9.737, -3.913, 27.339], [-5.373, -1.438, 27.316], [-5.393, -11.301, 27.306], [-9.744, -8.86, 27.338]]}, "structure_relaxed_in_r2scan": {"lattice_angstrom": [[-8.74, 0.0, 0.0], [-4.37, -12.361, 0.0], [4.687, 3.392, 45.945]], "species": ["Si", "Si", "Si", "Si", "Nb", "Nb", "Si", "Nb", "Nb", "Si", "Nb", "Si", "Si", "Si", "Si", "Nb", "Si", "Si", "Si", "Si", "Nb", "Si", "Nb", "Si", "Nb", "Nb", "Si", "Si", "Si", "Al", "Al", "Al", "Al", "Sb", "Al", "Sb", "Sb", "Sb", "Sb", "Sb", "Al", "Sb", "Sb", "Al", "Al", "Al", "Al", "Sb", "Al", "Sb", "Al", "Al", "Sb", "Sb", "Al", "Al", "Al", "Al", "Sb", "Sb", "Sb", "Sb", "Al", "Al", "Al", "Al", "Sb", "Sb", "Sb", "Sb", "Al", "Al", "Al", "Al", "Sb", "Sb", "Sb", "Sb", "Al", "Al", "Al", "Al", "Sb", "Sb", "Sb", "Sb", "Al", "Al", "Al", "Al", "Sb", "Sb", "Sb", "Sb", "Al", "Al", "Al", "Al", "Sb", "Sb", "Sb", "Sb", "Al", "Al", "Al", "Sb", "Sb", "Al", "Sb", "Sb", "Sb", "Sb", "Sb", "Al", "Al", "Sb", "Al", "Al", "Al", "Al", "Al", "Al", "Sb", "Sb", "Sb", "Sb", "Sb", "Sb", "Sb", "Al", "Al", "Al", "Sb", "Al", "Sb", "Si", "Si", "Nb", "Nb", "Nb", "Nb", "Si", "Si", "Si", "Si", "Si", "Si", "Nb", "Si", "Si", "Si", "Si", "Si", "Nb", "Si", "Nb", "Nb", "Si", "Nb", "Si", "Nb", "Si", "Si", "Si", "Si", "Si", "Si", "Si", "Si", "Nb", "Nb", "Nb", "Nb", "Nb", "Si", "Si", "Si", "Si", "Si", "Si", "Si", "Si", "Si", "Si", "Nb", "Nb", "Nb", "Nb", "Nb", "Si", "Si", "Si", "Si", "Si", "Nb", "Nb", "Nb", "Nb", "Nb", "Si", "Si", "Si", "Si", "Si", "Si", "Si", "Si", "Si", "Si", "Si", "Si", "Si", "Si", "Si", "Nb", "Nb", "Nb", "Nb", "Nb", "Si", "Si", "Si", "Si", "Si"], "cartesian_positions_angstrom": [[-5.018, -3.489, -16.528], [-8.005, -3.665, -16.476], [-12.361, -11.122, -16.502], [-9.477, -10.957, -16.506], [-2.165, -3.573, -16.463], [-6.525, -11.041, -16.431], [-3.607, -6.162, -16.455], [-10.885, -8.533, -16.452], [-6.512, -1.096, -16.439], [-9.453, -5.985, -16.442], [-6.485, -6.028, -16.438], [-3.637, -1.146, -16.411], [-8.015, -8.573, -16.384], [-4.987, -8.422, -16.381], [-0.653, -1.054, -16.374], [-6.462, -3.552, -14.437], [-8.172, -10.77, -14.427], [-4.871, -10.708, -14.417], [-8.084, -5.799, -14.37], [-4.898, -5.717, -14.364], [-10.916, -10.944, -14.36], [-3.699, -3.508, -14.291], [-10.899, -6.132, -14.284], [-4.946, -1.361, -14.238], [-2.17, -1.195, -14.338], [-6.516, -8.624, -14.278], [-8.044, -1.401, -14.234], [-9.436, -8.52, -14.199], [-3.531, -8.585, -14.164], [-9.306, -3.563, -14.143], [-4.845, -7.261, -12.442], [-8.049, -7.3, -12.379], [-8.638, 0.05, -12.312], [-2.276, -4.103, -12.166], [-8.766, -12.349, -12.255], [-6.532, -10.629, -12.066], [-6.507, -4.894, -11.937], [-10.875, -10.738, -11.658], [-8.728, -1.477, -9.972], [-4.397, -1.488, -9.928], [-6.57, -3.074, -9.927], [-8.694, -7.772, -9.815], [-4.369, -7.766, -9.836], [-2.195, -2.965, -9.77], [-6.53, -9.332, -9.648], [-10.908, -9.207, -9.561], [-8.719, -0.063, -7.689], [-2.179, -4.632, -7.672], [-4.385, -0.047, -7.672], [-6.547, -4.572, -7.682], [-8.701, -6.144, -7.665], [-4.392, -6.15, -7.673], [-6.546, -10.921, -7.563], [-10.924, -10.877, -7.54], [-6.555, -3.09, -5.463], [-2.185, -3.09, -5.463], [-6.555, -9.27, -5.463], [-10.925, -9.27, -5.463], [-8.74, -7.725, -5.463], [-4.37, -7.725, -5.463], [-4.37, -1.545, -5.463], [-8.74, -1.545, -5.463], [-4.37, 0.0, -3.278], [0.0, 0.0, -3.278], [-4.37, -6.18, -3.278], [-8.74, -6.18, -3.278], [-6.555, -4.635, -3.278], [-2.185, -4.635, -3.278], [-6.555, -10.816, -3.278], [-10.925, -10.816, -3.278], [-6.555, -9.27, -1.092], [-10.925, -9.27, -1.092], [-2.185, -3.09, -1.092], [-6.555, -3.09, -1.092], [-4.37, -1.545, -1.092], [-8.74, -1.545, -1.092], [-4.37, -7.725, -1.092], [-8.74, -7.725, -1.092], [-4.37, -6.18, 1.092], [-8.74, -6.18, 1.092], [0.0, 0.0, 1.092], [-4.37, 0.0, 1.092], [-6.555, -10.816, 1.092], [-10.925, -10.816, 1.092], [-2.185, -4.635, 1.092], [-6.555, -4.635, 1.092], [-2.185, -3.09, 3.278], [-6.555, -3.09, 3.278], [-10.925, -9.27, 3.278], [-6.555, -9.27, 3.278], [-4.37, -7.725, 3.278], [-8.74, -7.725, 3.278], [-8.74, -1.545, 3.278], [-4.37, -1.545, 3.278], [0.0, 0.0, 5.463], [-4.37, 0.0, 5.463], [-8.74, -6.18, 5.463], [-4.37, -6.18, 5.463], [-2.185, -4.635, 5.463], [-6.555, -4.635, 5.463], [-10.925, -10.816, 5.463], [-6.555, -10.816, 5.463], [-6.544, -3.065, 7.615], [-6.549, -9.257, 7.617], [-2.179, -3.069, 7.628], [-4.362, -1.518, 7.665], [-8.744, -7.733, 7.656], [-10.923, -9.29, 7.67], [-4.359, -7.731, 7.667], [-8.732, -1.523, 7.675], [-6.535, -4.671, 9.735], [-2.186, -4.68, 9.758], [-6.541, -10.777, 9.795], [-8.726, -6.183, 9.843], [-4.344, 0.026, 9.866], [-10.923, -10.815, 9.895], [-4.356, -6.218, 9.887], [-0.019, 0.012, 9.888], [-6.568, -3.05, 11.814], [-2.149, -3.124, 11.884], [-6.521, -9.198, 11.938], [-10.878, -9.174, 12.016], [-4.358, -1.597, 12.011], [-8.686, -7.648, 12.085], [-8.743, -1.545, 12.077], [-4.335, -7.642, 12.185], [-6.456, -4.668, 13.894], [-6.63, -10.846, 13.979], [-1.934, -4.48, 14.254], [-4.419, -0.155, 14.275], [-1.246, -0.919, 14.43], [-8.52, -6.392, 14.539], [-10.54, -10.222, 14.511], [-4.171, -6.292, 14.632], [-7.616, -2.577, 15.987], [-4.709, -7.883, 16.452], [-7.621, -7.814, 16.426], [-1.894, -2.643, 16.548], [-6.099, -0.118, 16.535], [-10.554, -7.775, 16.574], [-6.204, -5.221, 16.574], [-0.23, 0.006, 16.561], [-4.639, -2.5, 16.56], [-12.198, -10.042, 16.572], [-3.327, -0.21, 16.552], [-3.525, -4.751, 16.6], [-8.906, -10.018, 16.631], [-6.194, -10.085, 16.685], [-9.068, -5.122, 16.685], [-3.34, -7.507, 18.623], [-9.052, -7.667, 18.626], [-9.102, -2.727, 18.638], [-7.633, -0.156, 18.665], [-6.202, -7.602, 18.688], [-4.692, -0.252, 18.683], [-1.885, -5.165, 18.676], [-6.202, -2.688, 18.667], [-3.328, -2.56, 18.707], [-1.817, -0.173, 18.7], [-7.656, -5.066, 18.716], [-10.551, -10.079, 18.673], [-4.737, -5.27, 18.725], [-7.645, -10.007, 18.777], [-4.721, -10.172, 18.768], [-2.65, -6.398, 20.845], [-7.011, -3.888, 20.849], [-2.654, -1.431, 20.854], [-11.374, -11.33, 20.843], [-7.02, -8.831, 20.866], [-8.394, -6.382, 20.843], [-4.03, -3.903, 20.847], [-8.379, -1.436, 20.825], [-8.388, -11.327, 20.874], [-3.997, -8.841, 20.854], [-5.382, -6.395, 20.867], [-9.768, -3.888, 20.816], [-5.372, -1.432, 20.834], [-5.365, -11.328, 20.874], [-9.757, -8.828, 20.832], [-7.716, -7.674, 23.02], [-3.32, -5.206, 23.002], [-7.707, -2.734, 23.008], [-3.329, -0.27, 23.019], [-12.059, -10.156, 23.009], [-10.568, -7.61, 23.023], [-6.2, -5.135, 23.018], [-1.827, -2.67, 23.015], [-6.192, -0.199, 23.019], [-6.192, -10.078, 23.021], [-9.067, -5.056, 22.999], [-4.696, -2.594, 23.01], [-0.314, -0.138, 23.013], [-9.071, -9.999, 23.006], [-4.693, -7.55, 23.024], [-6.197, -7.609, 25.171], [-10.568, -5.143, 25.172], [-6.198, -2.67, 25.164], [-1.826, -0.197, 25.168], [-10.565, -10.082, 25.166], [-7.7, -5.084, 25.17], [-3.33, -2.603, 25.18], [-7.696, -0.119, 25.177], [-7.706, -10.022, 25.167], [-3.324, -7.531, 25.188], [-9.078, -7.676, 25.192], [-4.684, -5.199, 25.171], [-9.073, -2.742, 25.178], [-4.693, -0.266, 25.178], [-4.686, -10.149, 25.171], [-2.641, -6.355, 27.374], [-7.021, -3.912, 27.329], [-2.64, -1.429, 27.342], [-11.382, -11.305, 27.347], [-7.03, -8.863, 27.317], [-8.388, -6.362, 27.345], [-4.021, -3.908, 27.356], [-8.368, -1.434, 27.325], [-8.395, -11.311, 27.346], [-3.998, -8.852, 27.337], [-5.373, -6.363, 27.332], [-9.737, -3.925, 27.359], [-5.382, -1.432, 27.34], [-5.378, -11.306, 27.332], [-9.754, -8.866, 27.357]]}}], "notes_on_the_results": {"notes": ["the search could add or remove atoms at the chemical potentials given, as if from a reservoir, and the interface energy includes what that gained; had the two crystals been their only source, with pure elements left over, the same cells would give 1.66 J/m², or less if those elements reacted in turn"]}, "run_times": ["structure search with the learned potential PET-MAD (224 atoms): 885 s on 16 vCPUs (AMD EPYC).", "r²SCAN relaxation in our DFT code (224 atoms): 336 s on 60 vCPUs (Intel Xeon).", "r²SCAN single point in our DFT code (224 atoms): 442 s on 60 vCPUs (AMD EPYC)."]}